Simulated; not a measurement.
{"property": "XPS core-level shifts at a defect", "host": "zinc-blende AlAs", "formula": "AlAs", "space_group": "F-43m", "defect": "Al on a site of As", "symbol": "Al_As(-2)", "charge": -2, "series": ["Core-level shifts of the host's atoms around native defects in zinc-blende AlAs"], "method": "Every value is calculated by DFT, and not measured, in the plane-wave PAW program VASP 6.6.1. The cell has 216 sites, on a lattice from r²SCAN in our DFT code, with one mean-value k-point, a cutoff of 320 eV and the PAW files Al_GW and As_GW. The start is the lowest state of this charge in an earlier search of many sites, shapes and spins, in r²SCAN and HSE06. Its relaxation is in the meta-GGA r²SCAN, as a closed shell. That state's bonds, charges and core levels are used to choose at most three atoms, within 5.5 Å of the defect. On that structure, r²SCAN, the screened hybrid HSE06 and the GGA PBEsol give each one's binding energy as the difference of two total energies (ΔSCF), without and with a whole core hole. Its electron leaves the cell, the valence electrons relax, and the atoms and the other core electrons are held. The hole has no spin, and there is no spin–orbit coupling. Such an energy holds a constant of the PAW file, so only its shift is given, from a reference in the same supercell. Our own code aligns each cell with the perfect one by its far atoms' core levels, and takes out the potential of a charged defect's images, as Kumagai and Oba's point charges (Phys. Rev. B 89, 195205) in the crystal's calculated static permittivity. Bader charges are from critic2, with the smooth valence density summed in the whole density's basins, so they can differ from all-electron ones. The warm-ups start from neutral atoms' density, which in a charged cell draws a harmless warning from VASP's mixer (BRMIX).", "definitions": "A positive shift is to a higher binding energy. It's that between two peaks of one sample, with one Fermi level, in the limit of few defects. A defect that moves the Fermi level also moves all the peaks together, which isn't counted. A charged defect's own potential is counted, with no screening by free carriers or by a nearby defect of the other sign. The initial-state part is from the Kohn–Sham core level in the ground state, and the screening part is the rest, which is negative where the electrons screen the hole better than at the reference. The final state is the one that an SCF with a closed shell reached, and there are no satellites, widths or intensities. Few atoms lie beside a dilute defect, so a shift doesn't show that its peak could be seen. A small v is a vacancy.", "lab_check": "This method missed its lab check, whose mark was a mean miss of 25%. On 36 shifts of a host's atom with one or two known bonds changed, r²SCAN's mean miss was 0.63 eV, or 56% of the measured shifts' mean size (59% in HSE06 and 52% in PBEsol). Of the 34 that were measured at 0.3 eV or more, it gave 33 the right sign and 1 almost no shift, but it gave the smaller shift of Si–H in silicon the wrong sign. All are lines of O, C, Si, Ge or As, so no metal's line was checked, and none was measured at a lone defect in a bulk crystal. They are of the same bond at a surface, at an interface or in a film, where its strain, screening and charge differ. Our shift was too large in 13 of the 14 where our defect was charged (mostly O–H), and too small in 15 of the 22 where it was neutral. On 6 shifts between two forms of a guest, mostly in heavily doped or implanted samples, r²SCAN's mean miss was 2.55 eV (89%), with every sign right. Most of that miss is from two shifts in SiO₂ between forms of opposite charge, which it made about 2.5 times too large.", "known_error": "In our tests in r²SCAN, a cell about twice as large moved 35 shifts at 16 charged defects by a mean 0.02 eV (1.5% of their mean size) and at most 0.08, and 12 shifts at 6 neutral ones by a mean 0.04 eV (6%) and at most 0.15, at a deep defect in silicon. A cutoff of 600 eV with harder PAW files for the light elements moved 20 shifts by a mean 0.01 eV (0.7%). Like atoms' core levels in the perfect cells differ by up to 0.04 eV, and mostly by under 0.01, so a shift of under 0.1 eV means little. Searching 47 defects again, with three times the random moves, found a state that was over 0.1 eV lower at 5 of their 154 stable charges (3%), all in oxides.", "notes": ["With one k-point, atoms that should be alike beside a deep defect in silicon can differ in their places and shifts, and the most shifted of them is the one given. This host has shown the same error.", "In our tests on a few gas molecules, the frozen core of this PAW file for Al put two Al 2p shifts a mean 0.15 eV (12%) off all-electron ΔSCF's in PySCF.", "This PAW file for As freezes the shallow 3d shell that holds the hole, which can put its shifts off, above all beside O or F. "], "lines": [{"line": "Al 2p", "atom": "Al1", "which": "part of the defect itself, on no site of Al's own or sharing one", "neighbours_in_r²SCAN": "4 Al at 2.44 to 2.45 Å", "against": "the line of Al in the perfect crystal", "shift_eV": {"r²SCAN": -4.22, "HSE06": -4.15, "PBEsol": -3.73}, "agreement_between_methods": "The three methods agree on the sign. They span 0.49 eV, or 12% of their mean size.", "parts_in_r²SCAN_eV": {"initial_state": -3.93, "screening": -0.29}, "alignment_and_images_included_in_r²SCAN_eV": -0.46, "reference_sites_in_r²SCAN": [{"neighbours": "4 As at 2.46 Å", "Bader_charge_e": 1.99}]}, {"line": "As 3d", "atom": "As14", "which": "of the As at and around the defect, the one with the largest initial-state shift, which is on or near a site of its own, 4.1 Å from the nearest part of the defect", "neighbours_in_r²SCAN": "4 Al at 2.42 to 2.49 Å", "against": "the line of As in the perfect crystal", "shift_eV": {"r²SCAN": -0.71, "HSE06": -0.72, "PBEsol": -0.67}, "agreement_between_methods": "The three methods agree on the sign. They span 0.05 eV, or 7% of their mean size.", "parts_in_r²SCAN_eV": {"initial_state": -0.68, "screening": -0.03}, "alignment_and_images_included_in_r²SCAN_eV": -0.44, "reference_sites_in_r²SCAN": [{"neighbours": "4 Al at 2.46 Å", "Bader_charge_e": -1.99}]}], "structure_in_r²SCAN": {"shape": "One Al lies on a 4-fold site of As, with 4 Al at 2.44 to 2.45 Å.", "largest_force_eV_per_Å": 0.02, "triplet_above_the_closed_shell_at_this_structure_and_k_point_eV": 1.11, "nearest_and_most_shifted_atoms": {"columns": "atom, x, y and z (Å from the defect's middle), and initial-state shift (eV; Al 2p and As 3d) from its own site in the perfect crystal, or for one of the defect's own atoms from its reference", "rows": ["Al1 0.000 0.000 0.000 -3.93", "Al2 1.423 1.406 -1.405 -1.65", "Al3 -1.405 -1.423 -1.405 -1.65", "Al4 -1.405 1.405 1.423 -1.65", "Al5 1.412 -1.412 1.414 -1.63", "As6 0.026 2.864 -2.862 -0.68", "As7 -2.864 -0.026 -2.862 -0.68", "As8 -2.863 2.863 0.027 -0.68", "As9 2.872 -2.872 0.022 -0.68", "As10 -0.013 2.867 2.877 -0.68", "As11 2.876 2.869 -0.012 -0.68", "As12 2.877 0.013 -2.868 -0.68", "As13 -2.868 -2.876 -0.012 -0.68", "As14 -2.867 0.013 2.877 -0.68", "As15 -0.013 -2.877 -2.867 -0.68", "As16 2.872 -0.021 2.874 -0.68"]}, "primitive_cell_Å": ["2.8394 -2.8394 0.0000", "-2.8394 0.0000 -2.8393", "2.8394 2.8394 0.0000"], "supercell_matrix": [[-3, -6, -3], [-3, 0, 3], [-3, 0, -3]], "nearest_image_Å": 17}, "run_times": ["r²SCAN relaxation in VASP, with core levels and a triplet's single point (216 atoms): 1,184 s on 16 vCPUs (AMD EPYC).", "r²SCAN relaxation of the perfect cell in VASP, with core levels (216 atoms): 472 s on 16 vCPUs (AMD EPYC).", "r²SCAN single point in VASP, and its Bader charges in critic2, 2 runs (216 atoms): 285 to 317 s each on 16 vCPUs (AMD EPYC).", "r²SCAN single points without a core hole and with each, in VASP, from a semilocal warm-up, 3 runs (216 atoms): 641 to 1,123 s each on 16 vCPUs (AMD EPYC).", "HSE06 single point without a core hole, in VASP, from a semilocal warm-up, 2 runs (216 atoms): 947 to 1,348 s each on 16 vCPUs (AMD EPYC, Intel Xeon).", "HSE06 single point with a core hole, in VASP, from a semilocal warm-up, 4 runs (216 atoms): 1,101 to 1,848 s each on 16 vCPUs (AMD EPYC).", "PBEsol single points without a core hole and with each, in VASP, from a semilocal warm-up, 3 runs (216 atoms): 235 to 628 s each on 16 vCPUs (AMD EPYC).", "PBEsol single point without a core hole, in VASP, from a semilocal warm-up (216 atoms): 310 s on 16 vCPUs (AMD EPYC)."]}